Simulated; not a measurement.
{"formula": "Ac2GeBr2", "space_group": "R-3m", "property": "relaxed structure and formation energy", "method": {"name": "r²SCAN+rVV10", "program": "dft", "known_error": "On layered crystals in our tests, it missed measured formation enthalpies by 0.08 eV per atom and volumes by 1.9% on average."}, "notes": ["The values with spin–orbit coupling rest on a further run, with no atom moved. All the others leave it out.", "The hull is built from a list of measured and predicted phases of these elements, in the same method. Most of those were relaxed by a learned potential and then loosely by DFT, which in a few left the potential's cell as it was.", "The formation energy is relative to fcc Ac, diamond Ge and solid Br₂.", "Actinium has no stable isotope, so this crystal is radioactive."], "caution": "Some of these results are doubtful; see the notes after them.", "structure": {"cell": {"a": 4.602, "c": 30.03}, "sites": [["Ac", "6c", 0, 0, 0.3915], ["Ge", "3a", 0, 0, 0], ["Br", "6c", 0, 0, 0.2153]], "relaxed_in": "r²SCAN+rVV10", "before_relaxation": {"source": "a guess, made by putting other elements into a structure that a learned potential had relaxed, and scaling its cell", "space_group": "R-3m", "cell": {"a": 4.555, "c": 33.467}, "sites": [["Ac", "6c", 0, 0, 0.3832], ["Ge", "3a", 0, 0, 0], ["Br", "6c", 0, 0, 0.2223]]}}, "values": {"formation_energy_eV_per_atom": -1.705, "energy_above_hull_meV_per_atom": 6, "cohesive_energy_eV_per_atom": 4.65, "band_gap_eV": 0.71, "gap_is_direct": false, "least_direct_gap_eV": 0.73, "density_g_per_cm3": 6.21, "volume_Å3_per_atom": 36.72, "magnetic_order": "none", "formation_energy_with_spin_orbit_eV_per_atom": -1.699, "band_gap_with_spin_orbit_eV": 0.65, "least_direct_gap_with_spin_orbit_eV": 0.67, "dimensions_of_bonding": 2, "is_polar": false, "nearest_neighbours_Å": {"Ac–Ge": 3.18, "Ac–Br": 3.21}, "neighbours": {"Ac": "3 Ge at 3.18 Å and 3 Br at 3.21 Å", "Ge": "6 Ac at 3.18 Å [octahedron]", "Br": "3 Ac at 3.21 Å"}, "lowest_mixture_of_other_formulas": [{"formula": "Ac3Ge2Br", "space_group": "Immm", "share_of_atoms": 0.6, "formation_energy_eV_per_atom": -1.244, "structure_is_from": "Alexandria"}, {"formula": "AcBr3", "space_group": "P6_3/m", "share_of_atoms": 0.4, "formation_energy_eV_per_atom": -2.394, "structure_is_from": "the Materials Project"}], "energy_above_that_mixture_meV_per_atom": -1}, "notes_on_the_results": {"notes": ["DFT reaches this structure both by itself and after a learned potential has taken the relaxation's first steps. No distortion of lower symmetry was looked for, except any that an order of spins or orbitals brings, so the crystal may be unstable against one.", "Through its 3 Br, Ac shares corners with 6 Ac (Ac–Br–Ac 92°). That count leaves out Ge.", "The strongest bonds, judged by their lengths, form layers, and the shortest contact between those is Br–Br at 3.95 Å.", "The crystal lies 6 meV per atom above another structure of this formula, one built by analogy with a form of Gd₂GeBr₂, in space group P-3m1. That structure has a formation energy of −1.711 eV per atom and 36.1 Å³ per atom, and is listed with 5 atoms in its primitive cell. On its own mesh of k-points, that structure's gap is 0.8 eV in r²SCAN+rVV10 (a full calculation, which looks between those k-points, may find it up to 1 eV narrower, or closed).", "No moments survive from a start with parallel spins.", "The band gap is indirect, from the zone-boundary point k = (0.5, 0, 0.5) to the zone-boundary point k = (0, 0.5, 1). The least direct gap lies at the zone-boundary point k = (0, 0.5, 1). Here k is in the reciprocal axes of the conventional cell.", "At its size, the gap in r²SCAN+rVV10 is typically 20 to 40% too narrow, by our tests, and can be under half the real one."]}, "run_times": {"relaxation_and_ground_state": ["The learned potential PET-MAD, first guess at the structure, which DFT may not use (5 atoms): 8 s on 4 vCPUs (AMD EPYC).", "r²SCAN+rVV10 single point, 5 runs (5 atoms): from 22 s (100 k-points) to 53 s (50 k-points, spin-polarised) on 4 vCPUs (Intel Xeon), summing to 2.9 min.", "r²SCAN+rVV10 relaxation, 3 runs (5 atoms): from 66 s (50 k-points, 5 steps) to 3.4 min (100 k-points, 9 steps) on 4 vCPUs (Intel Xeon), summing to 7.5 min.", "r²SCAN+rVV10 relaxation (5 atoms, 256 k-points, 4 steps): 14 s on 16 vCPUs (Intel Xeon).", "r²SCAN+rVV10 single point with band energies, 2 runs (5 atoms, 121 k-points): 38 s (bands at 41 k-points) and 52 s (bands at 94 k-points) on 4 vCPUs (Intel Xeon).", "r²SCAN+rVV10+SOC single point with band energies (5 atoms, 100 k-points, bands at 9 k-points): 75 s on 4 vCPUs (Intel Xeon).", "Together these used 57 vCPU-minutes."]}}